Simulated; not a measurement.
{"formula": "Ag14AuBi", "space_group": "Amm2", "property": "Mössbauer parameters", "of": {"nucleus": "197Au"}, "method": {"name": "r²SCAN", "program": "dft", "known_error": "Those of linear gold(I) were 11 to 38% too small, and those of square-planar gold(III) up to 1.9 mm/s off, most of all where the measured one is near zero."}, "notes": ["Spin–orbit coupling is left out, which can move the gradients at and beside Au and Bi. In our tests it moved some heavy elements' by next to nothing, and Bi's in Bi₂Se₃ by over half."], "structure": {"cell": {"a": 9.609, "b": 5.902, "c": 10.217}, "sites": [["Ag", "2a", 0, 0, 0], ["Ag", "2a", 0, 0, 0.5018], ["Ag", "4c", 0.24, 0, 0.164], ["Ag", "4c", 0.2502, 0, 0.6672], ["Ag", "4d", 0, 0.2477, 0.7497], ["Ag", "4e", 0.5, 0.2485, 0.08], ["Ag", "8f", 0.2407, 0.2459, 0.9188], ["Au", "2b", 0.5, 0, 0.8312], ["Bi", "2b", 0.5, 0, 0.3298]], "relaxed_in": "r²SCAN", "starting_structure": "a calculated one from the Alexandria database"}, "values": {"sites": {"Au": {"isomer_shift_mm_per_s": null, "quadrupole_splitting_mm_per_s": -0.74, "Vzz_1e21_V_per_m2": -6.91, "asymmetry": 0.24, "Vzz_axis": "along c"}}}, "ground_state": {"method": "r²SCAN", "program": "dft", "energy_above_hull_meV_per_atom": 45, "magnetic_order": "none"}, "notes_on_the_results": {"notes": ["The parameters are for atoms at rest. Velocities are for the γ ray of 77.3 keV. The splitting has the sign of eQVzz, for the ground level's tabulated quadrupole moment Q of +547 mb (Stone, IAEA, INDC(NDS)-0833, 2021).", "At Au the isomer shift comes out as +1.53 mm/s.", "At Au, a coarser mesh of k-points changes the quadrupole splitting by 0.10 mm/s.", "By Löwdin's projections in the DFT code, Au's d orbitals hold 9.78 electrons, and dxy + dx²−y² − (dxz + dyz)/2 − dz² is −0.02, with z along the axis of Vzz. These counts move charge from anions to cations, so they compare only between sites with like neighbours, and to about 0.03 electron. A positive imbalance makes Vzz more positive, but uneven p orbitals, which aren't counted, often outweigh it.", "The isomer shift is against a source in Pt, from the density at the nucleus by a straight line that is fitted to the measured shifts of 12 sites. It misses those by nearly a fifth of their range, so the shift isn't given as a value."]}, "run_times": {"this_property": ["r²SCAN single point with electric field gradients (16 atoms, 640 k-points): 4.5 min on 4 vCPUs (Intel Xeon).", "r²SCAN single point with electric field gradients on a coarser k-mesh as a check (16 atoms, 375 k-points): 2.5 min on 4 vCPUs (Intel Xeon).", "r²SCAN single point (16 atoms, 864 k-points): 2.5 min on 16 vCPUs (Intel Xeon).", "Together these used 68 vCPU-minutes."]}}